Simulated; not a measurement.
{"material": "amorphous SiO₂/largely crystalline HfO₂ with an oxide layer of 75% La and 25% Sm", "family": "dipole layers between amorphous silica and largely crystalline hafnia", "design": {"dopant": "La", "codopant": "Sm", "share": 25}, "added_cations_1e14_per_cm2": {"La": 5.44, "Sm": 1.81}, "method": "Learned potentials made this structure. NEP89 quenched the two films, and PET-MAD relaxed them, and then, with every mass set to 25 u, melted the middle of the stack at 5000 K, held it at 3200 K for 4.5 ps, cooled it to 1400 K in 9 ps and then to 100 K, and relaxed it. r²SCAN in our DFT code at 500 eV (PAW, Γ point, dipole correction) then relaxed it for up to 12 steps, towards 0.12 eV/Å. Atoms tagged 0 stayed where the potentials put them, and those tagged 2 moved as one body. The undoped stacks' and crystalline oxides' values were calculated beforehand in our DFT code, with the same PAW files. A threshold shift is the vacuum step of a blank, which is the same stack with a layer of HfO₂, less this stack's. The learned potential is poor for open 4f shells, so it melted Y in place of Sm, and only the DFT relaxation tells the two apart. There Sm is trivalent, with its 4f electrons held in the core, so their levels are left out of the gap.", "check_against_measurements": "This method missed its check: for six elements, differences between mean shifts were 0.32 V off, where 0.25 was allowed and predicting no change gives 0.44. That supports a large change's direction, and not its size. The other quantities are unchecked. No measured shift was compared for Sm.", "limits": "There is no silicon channel, gate metal or fixed charge, and the layer was put at the interface by hand. The potentials have no explicit long-range electrostatics. PET-MAD's energies favour large dipoles more than r²SCAN's do, so it probably exaggerates differences between layers. The slab's free faces can set its gap. The melt's height is fixed by an assumed volume for each oxide, which the added thickness mostly repeats.", "note": "This is one small glass. Its step scatters from glass to glass by 0.6 to 1.2 V, depending on the layer, so only the mean of many is a prediction. A state's shares are as our DFT code divides it among the atoms, and another division would give other shares.", "caution": "Some of these results are doubtful; see the notes after them.", "zero_of_the_shifts": "The blank only adds HfO₂ to HfO₂, which should shift nothing, yet its vacuum step lies 0.26 ± 0.05 V from that of the stack with no layer, for an unknown cause. So the zero of these shifts is unsure by about that much, and those from the blank were mostly more negative than the measured ones.", "threshold_shift_of_all_cells_V": {"mean": -0.629, "standard_error": 0.072, "cells": 127, "mean_from_the_stack_with_no_layer": -0.373}, "r2SCAN": {"vacuum_step_hafnia_less_silica_eV": -0.653, "slab_gap_eV": 4.281, "highest_filled_state_shares": {"O": 0.94, "Si": 0.0, "Hf": 0.03, "La": 0.01, "Sm": 0.01}, "lowest_empty_state_shares": {"O": 0.45, "Si": 0.04, "Hf": 0.05, "La": 0.4, "Sm": 0.06}, "threshold_shift_V": -1.037, "largest_force_left_eV_per_angstrom": 0.099, "dopants": {"La": {"effective_coordination_number": 4.92, "oxygen_bond_angstrom": 2.412, "share_of_its_oxygens_on_Si": 0.3, "share_of_its_oxygens_on_Hf": 0.67}, "Sm": {"effective_coordination_number": 5.7, "oxygen_bond_angstrom": 2.318, "share_of_its_oxygens_on_Si": 0.55, "share_of_its_oxygens_on_Hf": 0.36}}, "Si_O_Si_bridges": 44, "oxygens_on_one_Si": 8, "O_O_bonds": 0}, "structure_from_the_learned_potentials": {"cell_angstrom": [10.5, 10.5, 29.0], "elements": "O O O O O O O O O Si O O Si Si O Si Si Si O O O O O O O Si O O O O O Si O O O O O O O O O O Si Si Si O Si O O O Si O O O Si Si O O Si Si Si O Si O Si Si O O Si O Si Si O Hf O O O O O O O Hf Hf O O O Hf Hf O Hf O O O Hf Hf O Hf O O O Hf O O O O O O Hf O O O O Hf O O Hf O Hf Hf O O O O Hf O Hf O O O O O Hf O Hf Hf O Hf Hf O Hf O Hf O O La Sm O O O O O O O O La O La O La La O La Sm O", "tags": "10010001001010111010110111011000110111100011001000000010111011111011000022212112122111212112221111111212121121222111112212211211122222122122212211111111111111111111", "positions_angstrom": [[1.98, 2.059, 10.321], [7.977, 2.748, 6.678], [0.426, 9.484, 7.261], [0.607, 9.413, 12.04], [2.584, 2.646, 5.551], [4.185, 0.449, 6.012], [9.515, 9.741, 5.074], [1.935, 5.724, 9.846], [2.039, 4.202, 7.577], [7.746, 1.691, 7.874], [0.276, 7.542, 10.28], [6.371, 1.012, 7.417], [2.386, 0.849, 9.293], [0.568, 9.525, 5.634], [5.467, 4.302, 12.828], [5.279, 5.014, 9.437], [1.565, 5.67, 11.421], [9.56, 9.828, 8.048], [6.237, 0.001, 10.2], [1.297, 8.131, 5.137], [8.52, 6.106, 9.967], [3.922, 0.471, 9.538], [8.597, 4.931, 5.437], [8.253, 8.903, 15.792], [7.66, 2.25, 9.392], [2.219, 2.657, 11.849], [0.085, 3.268, 6.049], [9.068, 7.441, 12.296], [5.698, 6.127, 10.514], [8.351, 9.051, 7.293], [9.152, 0.88, 7.878], [5.559, 10.349, 6.67], [3.8, 2.245, 12.237], [10.476, 5.375, 11.579], [2.138, 6.81, 7.313], [1.605, 9.977, 9.702], [9.6, 9.583, 9.632], [5.65, 7.288, 12.837], [2.285, 4.309, 11.969], [9.245, 4.48, 8.021], [2.243, 1.184, 7.703], [7.773, 6.522, 7.388], [9.599, 6.651, 11.041], [1.525, 8.487, 13.155], [9.147, 3.828, 6.512], [1.614, 5.299, 5.254], [5.075, 3.17, 11.756], [8.038, 7.598, 5.051], [1.598, 0.23, 5.301], [6.657, 4.666, 8.648], [1.607, 3.85, 6.059], [4.051, 5.562, 8.571], [10.165, 6.702, 6.417], [6.602, 9.758, 5.53], [7.893, 2.03, 10.965], [1.216, 6.734, 5.978], [1.178, 2.111, 12.927], [2.907, 9.26, 13.387], [4.978, 9.764, 9.475], [2.69, 1.112, 6.134], [5.71, 7.541, 11.243], [1.875, 6.938, 12.478], [7.14, 9.895, 11.413], [4.608, 8.504, 10.46], [0.442, 9.144, 10.437], [8.066, 5.465, 8.568], [4.775, 3.706, 10.261], [8.379, 0.488, 11.399], [8.619, 6.443, 6.015], [5.19, 9.317, 7.902], [2.451, 5.576, 8.325], [8.099, 9.102, 5.681], [5.569, 3.877, 22.131], [4.1, 7.378, 23.519], [2.804, 2.13, 23.894], [6.741, 2.174, 20.24], [5.246, 9.127, 23.944], [6.765, 5.624, 20.28], [6.426, 2.245, 11.738], [8.099, 3.879, 21.941], [3.967, 5.375, 19.741], [6.686, 5.627, 22.422], [1.435, 2.13, 22.419], [1.642, 2.158, 20.344], [8.734, 5.57, 14.341], [1.981, 9.094, 20.249], [1.436, 9.129, 22.417], [0.171, 2.176, 17.392], [10.497, 2.127, 23.945], [2.466, 0.437, 19.654], [4.623, 4.88, 16.962], [2.805, 9.132, 23.891], [2.803, 5.633, 23.893], [4.099, 0.377, 23.522], [8.077, 3.752, 19.737], [9.811, 0.808, 16.16], [2.504, 3.913, 19.723], [9.251, 5.47, 19.726], [6.869, 10.461, 17.818], [6.757, 4.119, 15.345], [3.014, 7.343, 19.682], [2.849, 7.379, 21.934], [4.715, 7.576, 18.562], [5.244, 5.626, 23.944], [4.374, 0.139, 19.351], [8.054, 5.63, 23.898], [7.162, 4.273, 17.998], [6.595, 8.629, 16.853], [0.319, 3.88, 22.132], [6.932, 8.998, 20.274], [0.32, 7.38, 22.131], [10.498, 9.129, 23.944], [9.35, 7.379, 23.524], [1.572, 2.677, 16.017], [5.245, 9.142, 15.586], [3.499, 3.204, 16.453], [10.01, 6.184, 16.689], [8.05, 5.384, 16.303], [4.098, 3.876, 23.522], [8.1, 0.379, 21.94], [9.715, 7.94, 18.879], [8.056, 2.131, 23.899], [8.101, 7.378, 21.94], [5.521, 5.71, 18.529], [1.561, 5.792, 20.274], [6.687, 2.129, 22.424], [2.855, 4.706, 15.082], [9.203, 2.466, 18.792], [6.65, 6.804, 15.603], [2.849, 0.379, 21.935], [5.571, 0.379, 22.132], [9.352, 0.377, 23.523], [0.321, 0.379, 22.128], [1.434, 5.63, 22.418], [0.306, 6.072, 18.553], [5.246, 2.128, 23.949], [6.687, 9.128, 22.421], [6.261, 0.291, 19.66], [5.573, 7.378, 22.131], [9.349, 3.878, 23.526], [8.055, 9.131, 23.897], [8.13, 7.28, 19.843], [2.847, 3.879, 21.938], [10.496, 5.629, 23.946], [10.491, 9.056, 16.821], [7.65, 3.876, 13.354], [1.818, 7.337, 18.103], [8.902, 2.981, 11.729], [0.601, 8.54, 14.492], [7.252, 6.952, 18.009], [4.742, 1.917, 15.633], [3.441, 2.738, 18.421], [1.077, 4.166, 18.26], [8.036, 1.913, 14.231], [4.77, 5.786, 14.602], [1.214, 0.484, 18.081], [4.625, 0.086, 14.034], [6.728, 9.854, 12.976], [7.346, 2.078, 16.376], [9.899, 0.862, 13.657], [7.13, 8.328, 10.951], [0.596, 4.716, 14.995], [7.71, 7.801, 13.87], [9.389, 3.592, 16.261]]}, "structure_after_r2SCAN": {"cell_angstrom": [10.5, 10.5, 29.0], "elements": "O O O O O O O O O Si O O Si Si O Si Si Si O O O O O O O Si O O O O O Si O O O O O O O O O O Si Si Si O Si O O O Si O O O Si Si O O Si Si Si O Si O Si Si O O Si O Si Si O Hf O O O O O O O Hf Hf O O O Hf Hf O Hf O O O Hf Hf O Hf O O O Hf O O O O O O Hf O O O O Hf O O Hf O Hf Hf O O O O Hf O Hf O O O O O Hf O Hf Hf O Hf Hf O Hf O Hf O O La Sm O O O O O O O O La O La O La La O La Sm O", "tags": "10010001001010111010110111011000110111100011001000000010111011111011000022212112122111212112221111111212121121222111112212211211122222122122212211111111111111111111", "positions_angstrom": [[1.881, 1.961, 10.3], [7.977, 2.748, 6.678], [0.426, 9.484, 7.261], [0.688, 9.334, 11.953], [2.584, 2.646, 5.551], [4.185, 0.449, 6.012], [9.515, 9.741, 5.074], [1.918, 5.658, 9.833], [2.039, 4.202, 7.577], [7.746, 1.691, 7.874], [0.287, 7.468, 10.182], [6.371, 1.012, 7.417], [2.37, 0.788, 9.275], [0.568, 9.525, 5.634], [5.366, 4.171, 12.742], [5.26, 4.951, 9.419], [1.537, 5.582, 11.396], [9.56, 9.828, 8.048], [6.222, -0.082, 10.166], [1.297, 8.131, 5.137], [8.5, 6.072, 9.98], [3.911, 0.449, 9.546], [8.597, 4.931, 5.437], [8.238, 8.563, 15.917], [7.659, 2.236, 9.381], [2.179, 2.556, 11.812], [0.085, 3.268, 6.049], [9.111, 7.531, 12.211], [5.63, 6.024, 10.544], [8.351, 9.051, 7.293], [9.152, 0.88, 7.878], [5.559, 10.349, 6.67], [3.762, 2.109, 12.124], [10.44, 5.341, 11.569], [2.138, 6.81, 7.313], [1.644, 9.872, 9.609], [9.626, 9.539, 9.614], [5.526, 7.236, 12.801], [2.237, 4.207, 11.922], [9.245, 4.48, 8.021], [2.243, 1.184, 7.703], [7.773, 6.522, 7.388], [9.605, 6.647, 11.014], [1.503, 8.375, 13.097], [9.147, 3.828, 6.512], [1.614, 5.299, 5.254], [5.038, 3.038, 11.657], [8.038, 7.598, 5.051], [1.598, 0.23, 5.301], [6.657, 4.666, 8.648], [1.607, 3.85, 6.059], [4.051, 5.562, 8.571], [10.165, 6.702, 6.417], [6.602, 9.758, 5.53], [7.919, 1.898, 10.928], [1.216, 6.734, 5.978], [1.15, 2.079, 12.932], [2.884, 9.107, 13.387], [4.938, 9.719, 9.467], [2.69, 1.112, 6.134], [5.624, 7.464, 11.216], [1.874, 6.842, 12.431], [7.132, 9.768, 11.345], [4.541, 8.441, 10.416], [0.48, 9.06, 10.366], [8.066, 5.465, 8.568], [4.757, 3.596, 10.162], [8.37, 0.344, 11.31], [8.619, 6.443, 6.015], [5.19, 9.317, 7.902], [2.451, 5.576, 8.325], [8.099, 9.102, 5.681], [5.646, 3.554, 21.922], [4.176, 7.054, 23.309], [2.881, 1.807, 23.684], [6.804, 1.878, 20.049], [5.323, 8.804, 23.735], [6.847, 5.297, 20.095], [6.43, 2.162, 11.651], [8.176, 3.555, 21.732], [4.061, 5.102, 19.547], [6.763, 5.304, 22.213], [1.512, 1.807, 22.209], [1.709, 1.853, 20.141], [8.69, 5.511, 14.225], [2.06, 8.778, 20.029], [1.513, 8.806, 22.207], [0.226, 1.888, 17.205], [10.574, 1.804, 23.736], [2.524, 0.137, 19.45], [4.605, 4.607, 16.816], [2.882, 8.809, 23.682], [2.88, 5.31, 23.683], [4.176, 0.054, 23.312], [8.138, 3.461, 19.555], [9.782, 0.567, 15.998], [2.594, 3.604, 19.536], [9.347, 5.138, 19.508], [6.816, 10.238, 17.658], [6.789, 3.923, 15.264], [3.105, 7.048, 19.465], [2.926, 7.056, 21.725], [4.854, 7.314, 18.288], [5.321, 5.303, 23.735], [4.427, -0.202, 19.185], [8.131, 5.307, 23.688], [7.194, 3.97, 17.837], [6.459, 8.333, 16.878], [0.396, 3.556, 21.923], [7.016, 8.676, 20.043], [0.397, 7.056, 21.922], [10.575, 8.806, 23.735], [9.427, 7.055, 23.315], [1.605, 2.345, 15.812], [5.332, 8.894, 15.428], [3.487, 2.953, 16.297], [10.103, 5.904, 16.507], [8.107, 5.19, 16.173], [4.175, 3.553, 23.313], [8.177, 0.056, 21.73], [9.852, 7.61, 18.75], [8.133, 1.807, 23.69], [8.178, 7.054, 21.73], [5.61, 5.388, 18.331], [1.655, 5.494, 20.063], [6.764, 1.806, 22.215], [2.806, 4.486, 14.973], [9.22, 2.182, 18.551], [6.561, 6.545, 15.579], [2.926, 0.056, 21.726], [5.648, 0.056, 21.923], [9.429, 0.054, 23.313], [0.398, 0.056, 21.919], [1.512, 5.307, 22.209], [0.41, 5.756, 18.338], [5.323, 1.804, 23.739], [6.764, 8.805, 22.212], [6.313, -0.005, 19.516], [5.65, 7.054, 21.922], [9.426, 3.555, 23.316], [8.132, 8.808, 23.688], [8.249, 6.954, 19.657], [2.924, 3.556, 21.728], [10.574, 5.306, 23.737], [10.477, 8.787, 16.702], [7.605, 3.758, 13.245], [1.947, 7.003, 17.888], [8.99, 2.775, 11.687], [0.516, 8.435, 14.375], [7.371, 6.613, 17.864], [4.743, 1.703, 15.48], [3.514, 2.408, 18.255], [1.174, 3.837, 18.063], [7.972, 1.684, 14.097], [4.693, 5.65, 14.538], [1.244, 0.193, 17.889], [4.635, -0.096, 13.951], [6.726, 9.759, 12.898], [7.387, 1.854, 16.282], [9.874, 0.695, 13.565], [7.058, 8.204, 10.886], [0.6, 4.365, 14.703], [7.661, 7.711, 13.883], [9.442, 3.355, 16.025]]}, "notes_on_the_results": {"known_limit": "Where our DFT code holds a lanthanide's 4f shell in the core, it uses pslibrary's PAW files with an added f projector. That projector was set by agreement with VASP, so a repeat in VASP isn't wholly independent. "}, "run_times": ["melt and quench of 2 cells with the learned potential PET-MAD, 64 runs (164 atoms): 2,258 to 6,462 s each on 4 vCPUs (AMD EPYC, Intel Xeon).", "r²SCAN relaxation in our DFT code, 128 runs (164 atoms): 135 to 974 s each on 16 vCPUs (AMD EPYC, Intel Xeon).", "HSE06 single point in our DFT code, 4 runs (164 atoms): 419 to 680 s each on 16 vCPUs (AMD EPYC, Intel Xeon)."]}